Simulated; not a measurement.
{"formula": "Sc2CoSn2", "space_group": "I4_1/amd", "property": "plasma frequency and Fermi velocity", "method": {"name": "r²SCAN", "program": "The DFT code and BoltzTraP2 26.3.1", "known_error": "In our tests on 28 metals, its plasma frequencies missed the measured ones by 13% in the median and were mostly too high, most of all in the magnets Fe and FeSn, at 1.7 and 2.6 times the measured."}, "notes": ["BoltzTraP2 interpolated the bands from 108 irreducible k-points. The sums over the Fermi surface are at 300 K, without spin–orbit coupling. The plasma frequency is Drude's, unscreened. All electrons are taken to have one mean free path λ, which isn't calculated. Correlations that make electrons heavier are left out.", "These are the figures of the magnetic order that is given, and can change much with that order.", "The remaining notes are on the crystal's structure and ground state.", "r²SCAN puts the magnetic metals Cr, Fe and Co too low in energy beside many of their compounds, so one that has been made can seem unstable, most of all where that element is among its competing phases.", "r²SCAN can give a metal moments that are too large, or that the real one lacks, and can choose the wrong order."], "caution": "The crystal's structure or ground state is in some doubt; see the notes after the results.", "values": {"plasma_frequency_eV": 1.62, "rms_fermi_velocity_1e5_m_per_s": 2.68, "resistivity_times_mean_free_path_1e-16_ohm_m2": 52.8, "lowest_plasma_frequency_eV": 1.51, "highest_plasma_frequency_eV": 1.67, "resistivity_times_mean_free_path_along_best_axis_1e-16_ohm_m2": 49.7, "resistivity_times_mean_free_path_along_worst_axis_1e-16_ohm_m2": 60.4, "spin_polarisation_of_current_percent": 99}, "structure": {"origin_choice": 2, "cell": {"a": 4.393, "c": 20.979}, "sites": [["Sc", "8e", 0, 0.25, 0.0569], ["Co", "4a", 0, 0.75, 0.125], ["Sn", "8e", 0, 0.25, 0.196]], "relaxed_in": "r²SCAN", "starting_structure": "a calculated one from the Alexandria database"}, "ground_state": {"method": "r²SCAN", "program": "dft", "energy_above_hull_meV_per_atom": 69, "magnetic_order": "ferromagnetic"}, "notes_on_the_results": {"notes": ["The plasma frequency is 1.67 eV in the ab plane and 1.51 along c, with a root mean square of 1.62.", "The resistivity times λ is 49.7 × 10⁻¹⁶ Ω m² in the ab plane and 60.4 along c, with a harmonic mean of 52.8.", "The mean plasma frequency is 1.61 eV for the majority spin and 0.13 eV for the minority spin, which add in squares. In these sums the two spins have 0.28 and 0.01 states per eV and atom, with root-mean-square velocities of 2.69 and 1.47 × 10⁵ m/s. With one relaxation time, the current's spin polarisation is 99%, in favour of the majority spin.", "The remaining notes are on the crystal's structure and ground state.", "Another structure of this formula, one built by analogy with a form of Sc₂CoSi₂, in space group C2/m, lies 10 meV per atom below the crystal."]}, "run_times": {"this_property": ["r²SCAN single point with band energies, 3 runs (10 atoms, 512 k-points, spin-polarised): from 16 s (bands at 60 k-points) to 42 s (bands at 320 k-points) on 16 vCPUs (Intel Xeon), summing to 88 s.", "BoltzTraP2, band interpolation and Boltzmann transport, 2 runs (10 atoms, 11 bands): 3 s (108 irreducible k-points) and 6 s (60 irreducible k-points) on 4 vCPUs (AMD EPYC).", "Together these used 24 vCPU-minutes."]}}